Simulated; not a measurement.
{"formula": "Rb2Np2ZrS6", "space_group": "C2/m", "property": "magnetic ordering temperature, exchange couplings and magnons", "method": {"name": "r²SCAN+rVV10 fit to collinear orders' energies, with a classical Monte Carlo", "program": "The DFT code and UppASD 6.0.2", "known_error": "Our tests had too few crystals with such spins to give its error."}, "notes": ["These values belong to the calculated collinear order, which may well not be the real one, and another order would have others.", "The couplings are from the energies of collinear orders, with the relaxed crystal held. 14 runs were made, in cells of up to 22 atoms. The k-meshes have 30 to 63 points.", "The Curie–Weiss temperature is much rougher than an ordering temperature, and can have the wrong sign where couplings compete.", "With the same couplings, quantum spins S would have mean-field and Curie–Weiss temperatures (S + 1)/S times as large as these classical ones.", "The remaining notes are on the crystal's structure and ground state.", "A partly filled 5f shell has several states in r²SCAN, and a calculation can end in one that is up to 0.1 eV per atom above the lowest, with another gap and another ranking of the magnetic orders.", "The ground state's moments on neptunium are the spins alone, without the orbital moments that spin–orbit coupling brings. The real moments on neptunium, and their order, may be quite different, or they may vanish.", "r²SCAN puts the filled 5f levels of neptunium too high and the empty ones too low, so the real gap may be much wider than r²SCAN's.", "The ground state's two gaps alone don't show whether spin–orbit coupling has inverted the bands.", "With spin–orbit coupling a gap in r²SCAN+rVV10 is usually too narrow, unless the bands are inverted, so it needn't be nearer the real one than the gap without.", "r²SCAN+rVV10 can choose the wrong magnetic order, or give one to a crystal that really has none."], "caution": "Some of these results are doubtful; see the notes after them.", "values": {"curie_temperature_K": null}, "structure": {"cell": {"a": 6.947, "b": 11.907, "c": 8.075, "beta": 106.9}, "sites": [["Rb", "4g", 0, 0.1706, 0], ["Np", "4h", 0, 0.334, 0.5], ["Zr", "2c", 0, 0, 0.5], ["S", "4i", 0.2454, 0, 0.3113], ["S", "8j", 0.2206, 0.1565, 0.689]], "relaxed_in": "r²SCAN+rVV10", "starting_structure": "a calculated one from the Alexandria database"}, "ground_state": {"method": "r²SCAN+rVV10", "program": "dft", "energy_above_hull_meV_per_atom": 19, "magnetic_order": "ferromagnetic", "kind_of_order_is_decided_in_this_method": false}, "notes_on_the_results": {"notes": ["The fit is too poor for any of the figures below to be given as a value. Such a misfit comes from couplings of more than two spins, from orbitals that are filled differently in different orders, or from longer couplings than could be fitted.", "They are fitted to E = −Σ J e·e over pairs of unit vectors, so a positive J favours parallel spins. There are 6 couplings, out to 8.1 Å, which take in those of longer bonds. Of the couplings, 4 are too small to tell from none, and taken as none. The fit has no separate term for one bond within that reach, at 7.99 Å, so its coupling is either missing or taken in by others. The fit misses the energies by 15 meV per spin, where those energies span 81 meV per spin. The spins are Np 4.0 μB, by the orders' net moments. Spin–orbit coupling is left out, and the functional describes the f moments of Np badly, so what follows may be far from the truth.", "The chief couplings in meV, each with the first atom's number of such neighbours: Np–Np +12.2 (2 at 4.01 Å), −24.8 (2 at 6.95 Å).", "All of one atom's couplings add up to: Np −25.3 meV.", "Cooled in UppASD, the model ends in a spiral or canted state, 38 meV per spin below this order. In that state the Np–Np pairs at 4.01 Å that are parallel in this order have a mean cosine of +0.12, and the Np–Np pairs at 6.95 Å that are parallel in this order have a mean cosine of −0.97.", "In a classical Monte Carlo (UppASD) the cooled state orders at 7.4 K, against 192 K in mean field. That state isn't the collinear order that was calculated. Its couplings of over a twentieth of the strongest join the spins only into chains. The Monte Carlo's figure then rests on what little holds the order together, and on the shape of the sample that was simulated, so it isn't given as a value. Whether and where the real crystal orders would also depend on quantum fluctuations and on the anisotropy, which is left out. The Curie–Weiss temperature is −98 K for these classical spins.", "The remaining notes are on the crystal's structure and ground state.", "The magnetic order is undecided, since the lowest states are too close to rank with confidence.", "The gap depends on the order: in r²SCAN+rVV10 and on the same k-points, another state, with opposed spins and no net moment, has a gap that is 0.05 eV wider."]}, "run_times": {"this_property": ["r²SCAN+rVV10 single point, 14 runs (spin-polarised): from 67 s (11 atoms, 63 k-points) to 14 min (22 atoms, 36 k-points) on 16 vCPUs (Intel Xeon), summing to 49 min.", "UppASD, classical Heisenberg Monte Carlo temperature scan with the model's ground state (2 spins and 4 couplings per cell, supercells of some thousands of spins): 43 s on 16 vCPUs (AMD EPYC).", "Together these used 13 vCPU-hours."]}}